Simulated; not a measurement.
{"formula": "Rb2AuAsS4", "space_group": "P2_1/m", "property": "relaxed structure and formation energy", "method": {"name": "r²SCAN+rVV10", "program": "dft"}, "notes": ["A learned potential took the relaxation's first steps, and DFT finished it. No distortion of lower symmetry was looked for, except any that an order of spins or orbitals brings, so the crystal may be unstable against one.", "The values with spin–orbit coupling rest on a further run, with no atom moved. All the others leave it out.", "The hull is built from a list of measured and predicted phases of these elements, in the same method. Most of those were relaxed by a learned potential and then loosely by DFT, which in a few left the potential's cell as it was.", "In our tests the cohesive energies of 22 transition metals missed by 0.4 eV per atom on average, and a compound carries its elements' errors in proportion.", "A label such as Rb1 counts that element's sites, in the structure's order.", "The formation energy is relative to bcc Rb, fcc Au, grey As and orthorhombic S₈.", "Our list of phases has no other structure of this formula, so none was compared.", "The gap in r²SCAN+rVV10 is typically 20 to 30% too narrow, by our tests."], "values": {"formation_energy_eV_per_atom": -0.772, "energy_above_hull_meV_per_atom": 0, "cohesive_energy_eV_per_atom": 3.38, "band_gap_eV": 1.17, "gap_is_direct": true, "least_direct_gap_eV": 1.17, "density_g_per_cm3": 4.22, "volume_Å3_per_atom": 28.08, "magnetic_order": "none", "formation_energy_with_spin_orbit_eV_per_atom": -0.767, "band_gap_with_spin_orbit_eV": 1.13, "least_direct_gap_with_spin_orbit_eV": 1.13, "dimensions_of_bonding": 3, "is_polar": false, "nearest_neighbours_Å": {"As–S": 2.14, "Au–S": 2.3, "Rb–S": 3.3}, "neighbours": {"Rb1": "9 S at 3.30 to 3.58 Å", "Rb2": "8 S at 3.32 to 3.92 Å and 2 Au at 3.81 Å [distorted RbS₈ hexagonal bipyramid]", "Au": "2 S at 2.30 Å (180° apart)", "As": "4 S (2 at 2.14 and 2 at 2.22 Å) [AsS₄ tetrahedron, angles 103 to 116°]", "S1": "1 As at 2.14 Å and 4 Rb (1 at 3.30, 1 at 3.32 and 2 at 3.47 Å)", "S2": "1 As at 2.14 Å and 5 Rb at 3.31 to 3.56 Å", "S3": "1 As at 2.22 Å, 1 Au at 2.30 Å (As–S–Au 106°) and 4 Rb at 3.45 to 3.92 Å"}, "shortest_distances_of_other_pairs_Å": {"Au–Au": 3.47, "Rb–As": 3.72}, "lowest_mixture_of_other_formulas": [{"formula": "Rb3AsS4", "space_group": "Pnma", "share_of_atoms": 0.5, "formation_energy_eV_per_atom": -1.069, "structure_is_from": "Alexandria"}, {"formula": "AuS", "space_group": "C2/m", "share_of_atoms": 0.25, "formation_energy_eV_per_atom": -0.089, "structure_is_from": "our own calculations"}, {"formula": "RbAsS2", "space_group": "Cc", "share_of_atoms": 0.25, "formation_energy_eV_per_atom": -0.781, "structure_is_by_analogy": true}], "energy_above_that_mixture_meV_per_atom": -20}, "structure": {"cell": {"a": 6.648, "b": 6.938, "c": 9.746, "beta": 92.07}, "sites": [["Rb", "2e", 0.2024, 0.25, 0.5336], ["Rb", "2e", 0.5606, 0.25, 0.1675], ["Au", "2a", 0, 0, 0], ["As", "2e", 0.7295, 0.25, 0.7255], ["S", "2e", 0.4544, 0.25, 0.8321], ["S", "2e", 0.6978, 0.25, 0.5059], ["S", "4f", 0.0921, 0.0135, 0.2291]], "relaxed_in": "r²SCAN+rVV10", "before_relaxation": {"source": "a guess, made by putting other elements into another crystal's structure, and relaxing or resizing it with learned potentials", "space_group": "P2_1/m", "cell": {"a": 6.82, "b": 7.051, "c": 9.884, "beta": 93.75}, "sites": [["Rb", "2e", 0.2115, 0.25, 0.5319], ["Rb", "2e", 0.5434, 0.25, 0.1655], ["Au", "2a", 0, 0, 0], ["As", "2e", 0.7464, 0.25, 0.7238], ["S", "2e", 0.4807, 0.25, 0.8276], ["S", "2e", 0.7074, 0.25, 0.5068], ["S", "4f", 0.0787, 0.01, 0.2288]]}}, "notes_on_the_results": {"notes": ["No moments survive from a start with parallel spins.", "The band gap is direct, at the zone-boundary point k = (0.5, 0, −0.5). Here k is in the reciprocal axes of the conventional cell."], "on_the_method": {"known_error": "On compounds with a large volume per atom in our tests, it missed measured formation enthalpies by 0.06 eV per atom and volumes by 1.7% on average. Its competing phases and elements may have used any of our builds. Put on one zero, their energies agreed within 0.13 meV per atom in nine of ten, but about one magnetic run in fifty ended in another state."}}, "run_times": {"relaxation_and_ground_state": ["The learned potential PET-MAD, first guess at the structure, which DFT may not use (16 atoms): 15 s on 4 vCPUs (AMD EPYC).", "r²SCAN+rVV10 single point, 2 runs (16 atoms): 14 s (96 k-points) and 22 s (24 k-points, spin-polarised) on 16 vCPUs (Intel Xeon).", "r²SCAN+rVV10 single point (16 atoms, 18 k-points): 22 s on 4 vCPUs (Intel Xeon).", "r²SCAN+rVV10 relaxation (16 atoms, 24 k-points, 7 steps): 11 s on 16 vCPUs (AMD EPYC).", "r²SCAN+rVV10 single point with band energies, 2 runs (16 atoms, 24 k-points): 13 s (bands at 74 k-points) and 25 s (bands at 17 k-points) on 16 vCPUs.", "r²SCAN+rVV10 single point with band energies (16 atoms, 24 k-points, bands at 10 k-points): 36 s on 4 vCPUs (Intel Xeon).", "r²SCAN+rVV10+SOC single point with band energies (16 atoms, 18 k-points, bands at 12 k-points): 9 s on 16 vCPUs (AMD EPYC).", "Together these used 30 vCPU-minutes."]}}